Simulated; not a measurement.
{"formula": "TlLa4Cl5", "space_group": "C2/m", "property": "band gap", "method": {"name": "HSE06, without phonons or spin–orbit coupling", "program": "dft", "known_error": "In our tests HSE06 left no gap in two magnets that are measured to have one of about 1 eV or more."}, "notes": ["The calculation keeps the crystal's symmetry, so it could miss a gap that needs orbitals or charges to order, or atoms to pair.", "The remaining notes are on the crystal's structure and ground state.", "Without a U, r²SCAN+rVV10 can turn an insulating oxide or halide with moments into a metal.", "r²SCAN+rVV10 can give a metal moments that are too large, or that the real one lacks, and can choose the wrong order."], "caution": "The crystal's structure or ground state is in some doubt; see the notes after the results.", "values": {"band_gap_eV": 0.0}, "structure": {"cell": {"a": 18.292, "b": 4.044, "c": 8.823, "beta": 110.32}, "sites": [["La", "4i", 0.1812, 0, 0.0672], ["La", "4i", 0.5293, 0, 0.2833], ["Tl", "2a", 0, 0, 0], ["Cl", "2c", 0, 0, 0.5], ["Cl", "4i", 0.3563, 0, 0.2057], ["Cl", "4i", 0.3079, 0, 0.6786]], "relaxed_in": "r²SCAN+rVV10", "starting_structure": "a guess, made by putting other elements into a known structure and scaling its cell"}, "ground_state": {"method": "r²SCAN+rVV10", "program": "dft", "energy_above_hull_meV_per_atom": 98, "band_gap_eV": 0.0, "band_gap_with_spin_orbit_eV": 0.0, "magnetic_order": "antiferromagnetic"}, "notes_on_the_results": {"notes": ["The valence and conduction bands overlap, by at least 0.18 eV.", "The remaining notes are on the crystal's structure and ground state.", "The crystal's relaxation moved far from the starting structure.", "Spin–orbit coupling takes the ground state's density of states at the Fermi level from 0.13 to 0.09 per eV per atom."]}, "run_times": {"this_property": ["HSE06 single point with band energies (10 atoms, 60 k-points, bands at 11 k-points, spin-polarised): 3.0 min on 16 vCPUs (Intel Xeon)."]}}